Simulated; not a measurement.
{"step": "Ta(CH3)F4* + H* → TaF4* + CH4*", "face": "Al₃Ta(110)", "about": "Part of a network of reactions for the thermal atomic layer deposition of Al3Ta on itself. The slab was cut from the crystal at rev-vdW-DF2's lattice (a = 3.846, c = 8.550 Å), and is 8.1 Å thick, with its lowest 57% of atoms held and Al outermost. In rev-vdW-DF2 it had the lowest surface energy of 23 endings of 9 low-index faces that aren't polar, each in its smallest cell, at chemical potentials midway between those of the film's equilibria with its two neighbouring solids. In rev-vdW-DF2's tests of this slab with Cl, CO and an adatom, a finer k-mesh than the energies' moved an energy of adsorption by up to 0.01 eV (0.7%), a wider cell (where the site was the same) by 0.01 eV (0.6%), and more held layers by 0.04 eV (2.3%), where the percentages are of those energies' mean size.", "method": "Plane-wave PAW DFT in our DFT code. rev-vdW-DF2 made the structures and vibrations, from starts that learned potentials proposed, and r²SCAN+rVV10, optB88-vdW and RPBE are single points on those structures. optB88-vdW is close kin to rev-vdW-DF2, so their agreement shows little, and RPBE has no dispersion, so it binds large fragments too weakly. A star marks what is adsorbed. Each fragment is alone in its cell on a clean face, where a film that grows is crowded and rough. Energies are electronic, with no zero-point energy unless they say so. The slab is Al66Ta18, with its lowest 48 atoms held, in a cell of 1.40 nm² by 27.5 Å, with a dipole correction. Its k-mesh is 2×2 shifted for structures and 3×3 for energies, which are extrapolated from a Gaussian smearing of 0.2 eV. Each energy had a search for lower electronic states. rev-vdW-DF2's also tested for a magnet, and the other methods have spin only where it found one. Wavenumbers are with the slab held still, so by the reduced mass the stretch of a bond to one of its atoms is too low, by up to about half where that atom is much the lighter. Reactants and products are each at their lowest found, and apart, from runs that aren't among those timed here. Atoms count as bonded within 1.22 times the sum of their covalent radii plus 0.1 Å, and hollows of different stacking aren't told apart.", "search": "The learned potential PET-MAD began 18 scans and 40 guesses with the bonds half made, and refined the lowest, which it also tried at 24 other places. Another learned potential climbed from 32 copies of the lowest tops. DFT tried 3 of the lowest paths, and a lower one may exist. Moves between sites and conformers are taken to be faster than the step. One calculator jumped between all these structures, which is the likely cause of any warning on its trajectory's energy.", "known_errors": ["Against 15 barriers of small molecules on Ru, Rh, Ir and NiAl, derived from measurements (three are those of functionals that match molecular beams, one of them RPBE), the mean absolute error was 0.41 eV (46% of the mean size) in rev-vdW-DF2, 0.50 (55%) in r²SCAN+rVV10, 0.35 (39%) in optB88-vdW and 0.16 (18%) in RPBE. On average rev-vdW-DF2 put the 7 from the gas 0.56 eV (77%) too low, the 5 splittings on the surface 0.29 eV (31%) too low and the 3 recombinations 0.28 eV (22%) too high. In rev-vdW-DF2, 29 differences between them of over 0.2 eV (0.87 on average) were 58% off, and 86% had the right sign. So rev-vdW-DF2 missed our pass mark (0.2 eV and 25%, with differences under 50% off and 85% right in sign). RPBE met it. Trends between faces are barely tested. No measured case had a halogen, a precursor or a large ligand, or was on Mo or a silicide.", "In all 26 whole reactions that were checked against tabulated enthalpies (of metal halides, carbonyls and RuO₄), all four methods put the way from the gaseous precursor to the film too far uphill, by a mean 1.6 to 1.9 eV a molecule (47% to 57% of the mean size). Their spread doesn't show this error, and how it's shared among the steps is unknown.", "A random 162 steps were searched again on PET-MAD alone, about three times as hard and from another seed. In rev-vdW-DF2 its top was over 0.1 eV lower (about 14% of a typical barrier) in 24, and that much higher in 11. Only 10 of the lower ones were converged saddles that lead to the products, and those were at most 0.5 eV lower.", "As a test of the program alone, VASP made r²SCAN+rVV10 single points on the same structures for 1099 steps of smaller fragments without spin. Its barriers differed from our DFT code's by a mean 0.004 eV (0.6% of their mean size), and by at most 0.03."], "outcome": "The top is a saddle that was converged on DFT's forces, with a negative curvature along its mode. DFT relaxations from its two sides gave the structures before and after it. Those could stop at 0.05 eV/Å, so either may be a shelf and no true minimum.", "top_above_the_reactants_eV": {"rev-vdW-DF2": 0.47, "r²SCAN+rVV10": 0.48, "optB88-vdW": 0.54, "RPBE": 0.28, "range": "0.26 eV, 59% of their mean size (0.07 eV without RPBE)"}, "reaction_energy_eV": {"rev-vdW-DF2": -0.66, "r²SCAN+rVV10": -0.55, "optB88-vdW": -0.6, "RPBE": -1.02, "range": "0.47 eV, 66% of their mean size (0.11 eV without RPBE)", "signs": "agree"}, "rates": {"about": "By transition-state theory, at kT/h over the highest in free energy of the top and the two sides, with no tunnelling, diffusion or count of equivalent paths. Where two fragments meet, a constant is per site, and is to be multiplied by both coverages. The adsorbate's atoms vibrate harmonically on a rigid slab, with imaginary modes and those under 50 cm⁻¹ raised to that, which understates the entropy of what is loosely bound.", "°C": [200, 300, 400], "forward": {"rev-vdW-DF2_zero_point_change_to_the_top_eV": 0.04, "rev-vdW-DF2_prefactor_over_the_top_at_300_°C_per_s": "4.8e+12", "log10_rate_constant_per_s": {"rev-vdW-DF2": [7.2, 8.2, 8.9], "r²SCAN+rVV10": [7.1, 8.1, 8.8], "optB88-vdW": [6.4, 7.5, 8.3], "RPBE": [9.2, 9.9, 10.3], "range": [2.8, 2.4, 2.0], "range_without_RPBE": [0.8, 0.7, 0.6]}}, "backward": {"rev-vdW-DF2_zero_point_change_to_the_top_eV": -0.05, "rev-vdW-DF2_prefactor_over_the_top_at_300_°C_per_s": "4.9e+09", "log10_rate_constant_per_s": {"rev-vdW-DF2": [-1.7, 0.2, 1.6], "r²SCAN+rVV10": [-0.6, 1.1, 2.3], "optB88-vdW": [-1.9, 0.0, 1.4], "RPBE": [-3.5, -1.3, 0.3], "range": [2.9, 2.4, 2.0], "range_without_RPBE": [1.3, 1.1, 0.9]}}}, "in_rev-vdW-DF2": {"apart": {"Ta(CH3)F4*": "Ta to 4 Al and 1 Ta; F to 1 Al (×4)", "H*": "H to 2 Al", "TaF4*": "Ta to 4 Al and 1 Ta; F to 1 Al (×4)", "CH4*": "no bond to the slab"}, "along_the_path": {"before": {"eV_against_the_top_on_the_structures_mesh": -0.81, "parting_Ta1–C2_Å": 2.21, "forming_C2–H10_Å": 2.27, "bonded": "Ta to 4 Al and 1 Ta; F to 1 Al (×3); H to 1 Al"}, "top": {"eV_against_the_top_on_the_structures_mesh": 0.0, "parting_Ta1–C2_Å": 2.43, "forming_C2–H10_Å": 1.33, "bonded": "Ta to 4 Al and 1 Ta; F to 1 Al (×3)"}, "after": {"eV_against_the_top_on_the_structures_mesh": -1.17, "parting_Ta1–C2_Å": 4.93, "forming_C2–H10_Å": 1.1, "bonded": "Ta to 4 Al and 1 Ta; F to 1 Al (×4)"}}, "at_the_top": {"bonds_to_the_slab_Å": {"Ta1–Al(s)": [2.81, 2.98, 3.06, 3.19], "Ta1–Ta(s)": [2.96], "F6–Al(s)": [1.8], "F8–Al(s)": [1.85], "F9–Al(s)": [1.8]}, "own_bonds_Å": {"Ta1–C2": 2.43, "Ta1–F6": 2.23, "Ta1–F7": 1.91, "Ta1–F8": 2.12, "Ta1–F9": 2.2, "Ta1–H10": 1.89, "C2–H10": 1.33}, "bader_charge_e": -1.82, "bader_charges_e": {"Ta1": 1.74, "C2": -0.26, "F6": -0.87, "F7": -0.63, "F8": -0.85, "F9": -0.87}, "work_function_eV": {"clean": 4.01, "with_it": 4.58}, "d_band_centre_of_the_bonded_atoms_when_clean_eV": 0.47, "largest_move_of_a_slab_atom_Å": 0.14, "wavenumbers_cm-1": "578i 67 82 102 118 129 149 168 175 187 236 268 278 310 351 397 443 455 459 552 599 941 1046 1210 1367 1408 1741 2929 3001 3056", "structure_Å": "Ta1 0.00 0.00 1.67; C2 2.16 0.37 2.72; H3 2.85 -0.20 2.09; H4 1.82 -0.22 3.58; H5 2.69 1.26 3.10; F6 -1.70 -1.45 1.76; F7 -0.53 0.00 3.51; F8 0.96 -1.88 1.87; F9 -1.58 1.51 1.84; H10 1.41 1.21 2.01; Ta(s) -0.33 -0.11 -1.26; Al(s) -1.73 1.99 0.11; Al(s) 1.07 -2.27 0.07; Al(s) 1.04 2.09 0.12; Al(s) -1.75 -2.15 0.10"}}, "notes_on_the_results": {"doubts": ["The minimum just before the top, with the reactants side by side, lies 0.33 eV below them apart, so the barrier from there is that much higher."]}, "run_times": ["a search for a fragment's poses with the learned potential PET-MAD (93 atoms): 559 s on 16 vCPUs (AMD EPYC).", "a search for a step's saddles with the learned potential PET-MAD (94 atoms): 1,753 s on 16 vCPUs (AMD EPYC).", "rev-vdW-DF2 search for a saddle and its ends in our DFT code, with the learned potential PET-MAD choosing the steps (94 atoms): 1,074 s on 16 vCPUs (AMD EPYC).", "rev-vdW-DF2 relaxation of a slab in our DFT code (84 atoms): 35 s on 16 vCPUs (AMD EPYC).", "rev-vdW-DF2 single point on a slab in our DFT code, with a search for lower electronic states, 3 runs (84 to 94 atoms): 17 to 297 s each on 16 vCPUs (AMD EPYC).", "r²SCAN+rVV10 single point on a slab in our DFT code, with a search for lower electronic states, 2 runs (84 to 94 atoms): 101 to 530 s each on 16 vCPUs (AMD EPYC, Intel Xeon).", "optB88-vdW single point on a slab in our DFT code, with a search for lower electronic states, 2 runs (84 to 94 atoms): 38 to 103 s each on 16 vCPUs (AMD EPYC, Intel Xeon).", "RPBE single point on a slab in our DFT code, with a search for lower electronic states, 2 runs (84 to 94 atoms): 43 to 44 s each on 16 vCPUs (AMD EPYC).", "searches for saddles and their ends with a learned potential, and not DFT (94 atoms): 17 s on one shared H100.", "rev-vdW-DF2 force constants of an adsorbate by finite differences in our DFT code, 2 runs (94 atoms): 510 to 617 s each on 16 vCPUs (AMD EPYC)."]}